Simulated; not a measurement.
{"formula": "YbNi2As2", "space_group": "I4/mmm", "property": "relaxed structure and formation energy", "method": {"name": "r²SCAN", "program": "dft", "known_error": "On compounds other than oxides and halides in our tests, it missed measured formation enthalpies by 0.06 eV per atom and volumes by 1.6% on average. Its competing phases and elements may have used any of our builds. Put on one zero, their energies agreed within 0.13 meV per atom in nine of ten, but about one magnetic run in fifty ended in another state."}, "notes": ["A learned potential took the relaxation's first steps, and DFT finished it. No distortion of lower symmetry was looked for, except any that an order of spins or orbitals brings, so the crystal may be unstable against one.", "The values with spin–orbit coupling rest on a further run, with no atom moved. All the others leave it out.", "The hull is built from a list of measured and predicted phases of these elements, in the same method. Most of those were relaxed by a learned potential and then loosely by DFT, which in a few left the potential's cell as it was.", "In our tests the cohesive energies of 22 transition metals missed by 0.4 eV per atom on average, and a compound carries its elements' errors in proportion.", "The states at the Fermi level are averaged over about 0.1 eV.", "The formation energy is relative to fcc Yb, ferromagnetic fcc Ni and black As (not its usual form).", "r²SCAN binds trivalent Yb too weakly, by about 0.6 eV for each Yb atom beyond its usual error, and divalent YbCl₂ by 0.4, in our tests against measurement. It also puts Yb's filled 4f levels too high, which narrows the gap of a compound of divalent Yb or closes it."], "caution": "Some of these results are doubtful; see the notes after them.", "structure": {"cell": {"a": 4.005, "c": 9.906}, "sites": [["Yb", "2a", 0, 0, 0], ["Ni", "4d", 0, 0.5, 0.25], ["As", "4e", 0, 0, 0.3708]], "relaxed_in": "r²SCAN", "before_relaxation": {"source": "a calculated one from the Open Quantum Materials Database", "space_group": "I4/mmm", "cell": {"a": 4.063, "c": 9.855}, "sites": [["Yb", "2a", 0, 0, 0], ["Ni", "4d", 0, 0.5, 0.25], ["As", "4e", 0, 0, 0.3705]]}}, "values": {"formation_energy_eV_per_atom": -0.779, "energy_above_hull_meV_per_atom": 0, "cohesive_energy_eV_per_atom": 4.19, "band_gap_eV": 0.0, "states_at_fermi_level_per_eV_per_atom": 0.56, "unenhanced_sommerfeld_coefficient_mJ_per_K2_per_mol_of_atoms": 1.33, "density_g_per_cm3": 9.2, "volume_Å3_per_atom": 15.89, "magnetic_order": "none", "formation_energy_with_spin_orbit_eV_per_atom": -0.783, "band_gap_with_spin_orbit_eV": 0.0, "states_at_fermi_level_with_spin_orbit_per_eV_per_atom": 0.81, "dimensions_of_bonding": 3, "is_polar": false, "nearest_neighbours_Å": {"Ni–As": 2.33, "Yb–As": 3.11}, "neighbours": {"Yb": "8 As at 3.11 Å and 8 Ni at 3.18 Å [2 more As at 3.67 Å]", "Ni": "4 As at 2.33 Å, 4 Ni at 2.83 Å and 4 Yb at 3.18 Å [NiAs₄ tetrahedron, angles 105 to 118°]", "As": "4 Ni at 2.33 Å, 1 As at 2.56 Å and 4 Yb at 3.11 Å"}, "lowest_mixture_of_other_formulas": [{"formula": "YbNi3As2", "space_group": "C2/m", "share_of_atoms": 0.72, "formation_energy_eV_per_atom": -0.704, "structure_is_by_analogy": true}, {"formula": "YbAs", "space_group": "P6_3/mmc", "share_of_atoms": 0.16, "formation_energy_eV_per_atom": -1.408, "structure_is_by_analogy": true}, {"formula": "NiAs2", "space_group": "Pnnm", "share_of_atoms": 0.12, "formation_energy_eV_per_atom": -0.28, "structure_is_from": "the Materials Project"}], "energy_above_that_mixture_meV_per_atom": -14}, "notes_on_the_results": {"notes": ["Through its 8 As, Yb shares faces with 4 Yb, edges with 4 Yb and 8 Ni, and corners with 16 Ni. Through its 4 As, Ni shares edges with 4 Yb and 4 Ni, and corners with 8 Yb and 4 Ni (Ni–As–Ni 118°).", "The YbAs in the mixture lies 5 meV per atom below a measured form, which is in space group Fm-3m (COD 9008770).", "Another structure of this formula, one built by analogy with a form of SmNi₂As₂, in space group P4/nmm, lies 2 meV per atom below the crystal, which counts as a tie, and has nearly the same volume.", "The relaxed crystal is itself among the listed phases, one built by analogy with a form of GdNi₂As₂.", "No lower state came from starting with parallel or opposed spins.", "Spin–orbit coupling's change in the states at the Fermi level is so large that it may come from a sharp peak in the density of states, and is then unreliable."]}, "run_times": {"relaxation_and_ground_state": ["The learned potential PET-OMat, first guess at the structure, which DFT may not use (5 atoms): 10 s on 4 vCPUs (AMD EPYC).", "r²SCAN single point, 10 runs: from 8 s (5 atoms, 400 k-points, light settings) to 25 s (10 atoms, 200 k-points, spin-polarised, light settings) on 4 vCPUs (Intel Xeon), summing to 2.3 min.", "r²SCAN single point (10 atoms, 288 k-points, spin-polarised, light settings): 18 s on 16 vCPUs (Intel Xeon).", "r²SCAN relaxation, 2 runs (5 atoms): 30 s (512 k-points, 6 steps) and 34 s (1,125 k-points, 5 steps) on 4 vCPUs (Intel Xeon).", "r²SCAN single point with band energies (5 atoms, 576 k-points, bands at 284 k-points): 34 s on 4 vCPUs (Intel Xeon).", "r²SCAN single point with density of states (5 atoms, 243 k-points, 1,944-point k-mesh for the density of states): 15 s on 4 vCPUs (Intel Xeon).", "r²SCAN+SOC single point with density of states (5 atoms, 243 k-points, 1,944-point k-mesh for the density of states): 13 s on 16 vCPUs (Intel Xeon).", "Together these used 26 vCPU-minutes."]}}